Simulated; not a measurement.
{"formula": "CrTe2I", "space_group": "C2/m", "property": "electric field gradients and quadrupole couplings", "method": {"name": "r²SCAN+rVV10", "program": "dft", "known_error": "In our tests on 74 crystals, none a known magnet or with a U, 83 quadrupole couplings lay typically 10% from the measured ones, but small ones can be far off, and in four salts with nearly degenerate d orbitals Fe's Mössbauer splittings were mostly 1.6 to 3 times too large."}, "notes": ["The gradients are for atoms at rest. Vzz is the tensor's principal value of largest size. A coupling is the size of eQVzz/h, for the isotope's tabulated quadrupole moment Q (Stone, IAEA, INDC(NDS)-0833, 2021). A site's number counts its element's sites in the structure's order.", "Spin–orbit coupling is left out, which can move the gradients at and beside Te and I. In our tests it moved some heavy elements' by next to nothing, and Bi's in Bi₂Se₃ by over half.", "The gradients are those of the magnetic state, whose order, uneven filling of the orbitals or slight distortion can give a site a gradient or an asymmetry that the structure's symmetry forbids. Where it makes a site's atoms differ, the largest is given. An NQR line leaves out the hyperfine field of that order, which would split it.", "The remaining notes are on the crystal's structure and ground state.", "The ground state's two gaps alone don't show whether spin–orbit coupling has inverted the bands.", "Without a U, the gap in r²SCAN+rVV10 of a compound with moments on an open d shell can be several times too narrow.", "With spin–orbit coupling a gap in r²SCAN+rVV10 is usually too narrow, unless the bands are inverted, so it needn't be nearer the real one than the gap without.", "r²SCAN+rVV10 can choose the wrong magnetic order, or give one to a crystal that really has none."], "caution": "Some of these results are doubtful; see the notes after them.", "values": {"sites": {"Cr": {"Vzz_1e21_V_per_m2": -1.21, "asymmetry": 0.1, "isotope": "53Cr", "quadrupole_coupling_size_MHz": 4.39, "highest_NQR_line_MHz": 2.2}, "Te1": {"Vzz_1e21_V_per_m2": -7.43, "asymmetry": 1.0}, "Te2": {"Vzz_1e21_V_per_m2": -77.9, "asymmetry": 0.06}, "I": {"Vzz_1e21_V_per_m2": -15.6, "asymmetry": 0.12, "Vzz_axis": "along c", "isotope": "127I", "quadrupole_coupling_size_MHz": 259, "highest_NQR_line_MHz": 77.5}}}, "structure": {"cell": {"a": 13.659, "b": 3.951, "c": 9.454, "beta": 101.2}, "sites": [["Cr", "4i", 0.194, 0, 0.3288], ["Te", "4i", 0.1701, 0, 0.6047], ["Te", "4i", 0.1836, 0, 0.0325], ["I", "4i", 0.4514, 0, 0.7578]], "relaxed_in": "r²SCAN+rVV10", "starting_structure": "a calculated one from the Open Quantum Materials Database"}, "ground_state": {"method": "r²SCAN+rVV10", "program": "dft", "energy_above_hull_meV_per_atom": 22, "magnetic_order": "antiferromagnetic"}, "notes_on_the_results": {"notes": ["By Löwdin's projections, I's p orbital along the axis of Vzz holds 1.83 electrons, and the two across it 1.73 each on average. These counts move charge from anions to cations, so they compare only between sites with like neighbours, and to about 0.03 electron. In our tests an imbalance of under 0.2 electron followed the gradient poorly.", "Where the asymmetry is near 1, Vzz's sign and axis say little."]}, "run_times": {"this_property": ["r²SCAN+rVV10 single point with electric field gradients (16 atoms, 90 k-points, spin-polarised): 57 s on 16 vCPUs (Intel Xeon).", "r²SCAN+rVV10 single point (16 atoms, 90 k-points, spin-polarised): 73 s on 16 vCPUs (Intel Xeon).", "Together these used 35 vCPU-minutes."]}}